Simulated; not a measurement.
{"formula": "Cs2P2Se6", "space_group": "Immm", "property": "electric field gradients and quadrupole couplings", "method": {"name": "r²SCAN+rVV10", "program": "dft", "known_error": "In our tests on 74 crystals, 83 quadrupole couplings of various elements lay typically 10% from the measured ones, and within 25% four times in five, though small ones can be far off."}, "notes": ["The gradients are for atoms at rest. Vzz is the tensor's principal value of largest size. A coupling is the size of eQVzz/h, for the isotope's tabulated quadrupole moment Q (Stone, IAEA, INDC(NDS)-0833, 2021). A site's number counts its element's sites in the structure's order.", "The remaining notes are on the crystal's structure and ground state.", "The gap in r²SCAN+rVV10 is typically 20 to 30% too narrow, by our tests."], "structure": {"cell": {"a": 7.417, "b": 8.857, "c": 9.808}, "sites": [["Cs", "4g", 0, 0.2692, 0], ["P", "4i", 0, 0, 0.3383], ["Se", "4h", 0, 0.1902, 0.5], ["Se", "8m", 0.2471, 0, 0.2264]], "relaxed_in": "r²SCAN+rVV10", "starting_structure": "a calculated one, made by putting other elements into a structure from the Materials Project or the Crystallography Open Database and relaxing it with the learned potential PET-OMat"}, "values": {"sites": {"Cs": {"Vzz_1e21_V_per_m2": 4.73, "asymmetry": 0.5, "Vzz_axis": "along b", "isotope": "133Cs", "quadrupole_coupling_size_MHz": 0.392, "highest_NQR_line_MHz": 0.082}, "P": {"Vzz_1e21_V_per_m2": -3.84, "asymmetry": 0.41}, "Se1": {"Vzz_1e21_V_per_m2": -49.5, "asymmetry": 0.49}, "Se2": {"Vzz_1e21_V_per_m2": 48.5, "asymmetry": 0.15}}}, "ground_state": {"method": "r²SCAN+rVV10", "program": "dft", "energy_above_hull_meV_per_atom": 0, "magnetic_order": "none"}, "run_times": {"this_property": ["r²SCAN+rVV10 single point with electric field gradients (10 atoms, 5×5×5 k-mesh): 24 s on 4 vCPUs (Intel Xeon)."]}}